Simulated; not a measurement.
{"formula": "Zn3V2O8", "space_group": "Cmce", "property": "Raman spectrum", "method": {"name": "harmonic modes at Γ, from force constants, Born charges and Raman tensors by perturbation theory in r²SCAN, with Placzek's formula for a powder's areas at 532 nm and 300 K, off resonance", "program": "The DFT code, with our own scripts for the modes, their symmetries and their areas", "known_error": "In our tests on 40 insulators, half of 110 measured Raman lines were met within 1.4%, and nine in ten within 7%; the line of largest area was the one that is measured strongest in 8 of 10 crystals (whose spectra we took from memory), and no efficiency was set against a measured one."}, "notes": ["Strongest means of largest area. Widths aren't calculated, and a narrow line may stand taller.", "Only a few kinds of bond are examined in naming a mode's motion, so it may also stretch others.", "The remaining notes are on the crystal's structure and ground state.", "In our tests on thirteen oxides of pentavalent V, the gap in r²SCAN was from 13% narrower than the measured one to 30% wider, and more often wider."], "values": {"lines_allowed_by_symmetry": 36, "strongest_line_cm-1": 860, "strongest_line_percent_of_area": 53, "strongest_line_efficiency_1e-9_per_cm_per_sr": 980, "total_efficiency_1e-9_per_cm_per_sr": 1900, "lines": [{"frequency_cm-1": 105, "symmetry": "B1g", "area_percent_of_strongest": 1, "kinetic_energy_and_motion": "Zn 82%"}, {"frequency_cm-1": 111, "symmetry": "Ag", "area_percent_of_strongest": 1, "kinetic_energy_and_motion": "Zn 66%, V 18%, O 16%"}, {"frequency_cm-1": 116, "symmetry": "B2g", "area_percent_of_strongest": 2, "kinetic_energy_and_motion": "Zn 79%"}, {"frequency_cm-1": 133, "symmetry": "B1g", "area_percent_of_strongest": 1, "kinetic_energy_and_motion": "Zn 76%"}, {"frequency_cm-1": 141, "symmetry": "B1g", "area_percent_of_strongest": "<1", "kinetic_energy_and_motion": "O 51%, V 32%, Zn 17%"}, {"frequency_cm-1": 157, "symmetry": "B3g", "area_percent_of_strongest": "<1", "kinetic_energy_and_motion": "Zn 81%"}, {"frequency_cm-1": 165, "symmetry": "B2g", "area_percent_of_strongest": "<1", "kinetic_energy_and_motion": "O 50%, V 37%; shifts VO₄ groups"}, {"frequency_cm-1": 176, "symmetry": "Ag", "area_percent_of_strongest": 5, "kinetic_energy_and_motion": "O 51%, V 45%; shifts VO₄ groups"}, {"frequency_cm-1": 190, "symmetry": "B3g", "area_percent_of_strongest": "<1", "kinetic_energy_and_motion": "Zn 62%, V 25%"}, {"frequency_cm-1": 216, "symmetry": "B3g", "area_percent_of_strongest": "<1", "kinetic_energy_and_motion": "O 81%; turns VO₄ groups"}, {"frequency_cm-1": 235, "symmetry": "B1g", "area_percent_of_strongest": "<1", "kinetic_energy_and_motion": "O 96%; turns VO₄ groups"}, {"frequency_cm-1": 235, "symmetry": "B2g", "area_percent_of_strongest": "<1", "kinetic_energy_and_motion": "O 93%; turns VO₄ groups"}, {"frequency_cm-1": 239, "symmetry": "B3g", "area_percent_of_strongest": "<1", "kinetic_energy_and_motion": "V 51%, O 33%, Zn 16%; shifts VO₄ groups"}, {"frequency_cm-1": 255, "symmetry": "Ag", "area_percent_of_strongest": 1, "kinetic_energy_and_motion": "O 43%, V 39%, Zn 17%; shifts VO₄ groups"}, {"frequency_cm-1": 259, "symmetry": "B2g", "area_percent_of_strongest": "<1", "kinetic_energy_and_motion": "O 92%; turns VO₄ groups"}, {"frequency_cm-1": 277, "symmetry": "B1g", "area_percent_of_strongest": 13, "kinetic_energy_and_motion": "O 88%; stretches Zn–O"}, {"frequency_cm-1": 279, "symmetry": "Ag", "area_percent_of_strongest": 3, "kinetic_energy_and_motion": "O 80%; turns VO₄ groups"}, {"frequency_cm-1": 299, "symmetry": "B3g", "area_percent_of_strongest": "<1", "kinetic_energy_and_motion": "O 46%, V 28%, Zn 26%; stretches Zn–O"}, {"frequency_cm-1": 321, "symmetry": "Ag", "area_percent_of_strongest": 25, "kinetic_energy_and_motion": "O 97%; bends VO₄ groups"}, {"frequency_cm-1": 339, "symmetry": "B1g", "area_percent_of_strongest": 8, "kinetic_energy_and_motion": "O 87%; bends VO₄ groups"}, {"frequency_cm-1": 342, "symmetry": "B3g", "area_percent_of_strongest": "<1", "kinetic_energy_and_motion": "O 98%; bends VO₄ groups"}, {"frequency_cm-1": 385, "symmetry": "B3g", "area_percent_of_strongest": "<1", "kinetic_energy_and_motion": "O 94%; bends VO₄ groups"}, {"frequency_cm-1": 386, "symmetry": "Ag", "area_percent_of_strongest": "<1", "kinetic_energy_and_motion": "O 99%; bends VO₄ groups"}, {"frequency_cm-1": 399, "symmetry": "B1g", "area_percent_of_strongest": 10, "kinetic_energy_and_motion": "O 91%; bends VO₄ groups"}, {"frequency_cm-1": 438, "symmetry": "B2g", "area_percent_of_strongest": 2, "kinetic_energy_and_motion": "O 93%; bends VO₄ groups"}, {"frequency_cm-1": 454, "symmetry": "B3g", "area_percent_of_strongest": "<1", "kinetic_energy_and_motion": "O 89%; bends VO₄ groups"}, {"frequency_cm-1": 463, "symmetry": "B2g", "area_percent_of_strongest": "<1", "kinetic_energy_and_motion": "O 97%; bends VO₄ groups"}, {"frequency_cm-1": 464, "symmetry": "Ag", "area_percent_of_strongest": "<1", "kinetic_energy_and_motion": "O 93%; bends VO₄ groups"}, {"frequency_cm-1": 651, "symmetry": "Ag", "area_percent_of_strongest": 1, "kinetic_energy_and_motion": "O 60%, V 39%; stretches V–O antisymmetrically"}, {"frequency_cm-1": 708, "symmetry": "B3g", "area_percent_of_strongest": "<1", "kinetic_energy_and_motion": "O 78%, V 21%; stretches V–O"}, {"frequency_cm-1": 782, "symmetry": "B1g", "area_percent_of_strongest": "<1", "kinetic_energy_and_motion": "O 64%, V 36%; stretches V–O antisymmetrically"}, {"frequency_cm-1": 797, "symmetry": "Ag", "area_percent_of_strongest": 5, "kinetic_energy_and_motion": "O 64%, V 36%; stretches V–O antisymmetrically"}, {"frequency_cm-1": 799, "symmetry": "B2g", "area_percent_of_strongest": 4, "kinetic_energy_and_motion": "O 63%, V 37%; stretches V–O antisymmetrically"}, {"frequency_cm-1": 822, "symmetry": "B3g", "area_percent_of_strongest": "<1", "kinetic_energy_and_motion": "O 72%, V 27%; stretches V–O antisymmetrically"}, {"frequency_cm-1": 860, "symmetry": "Ag", "area_percent_of_strongest": 100, "kinetic_energy_and_motion": "O 97%; stretches V–O symmetrically"}, {"frequency_cm-1": 864, "symmetry": "B3g", "area_percent_of_strongest": "<1", "kinetic_energy_and_motion": "O 86%; stretches V–O"}], "optical_modes_by_where_symmetry_allows_them": {"Raman": "10Ag + 8B1g + 7B2g + 11B3g", "infrared": "12B1u + 11B2u + 8B3u", "neither Raman nor infrared": "8Au"}, "mean_electronic_permittivity": 4.59}, "structure": {"cell": {"a": 6.052, "b": 11.54, "c": 8.243}, "sites": [["Zn", "4a", 0, 0, 0], ["Zn", "8e", 0.25, 0.1361, 0.25], ["V", "8f", 0, 0.1223, 0.6202], ["O", "8f", 0, 0.0006, 0.7547], ["O", "8f", 0, 0.2501, 0.2277], ["O", "16g", 0.2284, 0.1183, 0.5011]], "relaxed_in": "r²SCAN", "starting_structure": "a calculated one from the Materials Project"}, "ground_state": {"method": "r²SCAN", "program": "dft", "energy_above_hull_meV_per_atom": 0, "magnetic_order": "none"}, "notes_on_the_results": {"notes": ["In the vibration at 860 cm⁻¹, with the largest move of an atom taken as 0.1 Å, the first-order changes of length include +0.04 to +0.10 Å for V–O (1.70 to 1.79 Å long, and changing most at 1.72) and −0.06 to −0.03 Å for Zn–O (2.01 to 2.19 Å long, and changing most at 2.08).", "A separate calculation of its harmonic spectrum, by frozen waves, found no imaginary mode at its own wavevectors."]}, "run_times": {"this_property": ["r²SCAN DFPT Γ-point phonons, permittivity and Born charges with their ground state (26 atoms, 45 k-points, further k-points of its own for the field's response): 69 s on 16 vCPUs (AMD EPYC).", "r²SCAN DFPT Raman tensors and χ⁽²⁾ with their ground state (26 atoms, 18 k-points, 48-point k-mesh for the density and further k-points of its own for the field's response): 57 s on 16 vCPUs (AMD EPYC).", "Together these used 34 vCPU-minutes."]}}